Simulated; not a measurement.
{"material": "A free film of tetragonal (P4₂/nmc) Hf0.5Zr0.5O2 with (101) faces, 6 layers of cations thick, at its crystal's own lattice, bare, doped with 1 × (1 Ce for Hf) in the cell", "series": ["A free film of tetragonal (P4₂/nmc) Hf0.5Zr0.5O2 with (101) faces, 6 layers of cations thick, at its crystal's own lattice, bare, doped with 1 × (a dopant's neutral group) in the cell. What changes is the dopant.", "A free film of a compound in the phase tetragonal (P4₂/nmc) with (101) faces, 6 layers of cations thick, at its crystal's own lattice, bare, doped with 1 × (1 Ce for the host's cation) in the cell. What changes is the compound.", "A free film of Hf0.5Zr0.5O2, 6 layers of cations thick, with 4 in each, at its crystal's own lattice, doped with 1 × (1 Ce for Hf) in the cell. What changes is the phase and its face."], "method": "Plane-wave PAW DFT in VASP 6.6.1, with static nuclei and a 600 eV cutoff, on a neutral periodic film of Zr12Hf11CeO48 with 14 Å of vacuum and a dipole correction. It was cut from the crystal's r²SCAN+rVV10 structure (indexed on a cell of 3.580, 3.580 and 5.181 Å at 90.0°, 90.0° and 90.0°), with a face of 7.159 × 7.243 Å at 60.4°. Hf and Zr fill alternate planes, which cross the film. Energies are on a 1×2 k-mesh that is shifted off Γ. Levels are on a 2×2 one with Γ, which can miss a band's edge, and so are HSE06's energies, as differences from r²SCAN+rVV10's. One-shot HSE06 is HSE06's energy and levels on r²SCAN+rVV10's orbitals, without self-consistency. There is no vibrational energy, substrate or electrode. The cell has 24 cation sites, 4 in each layer, so the dopants aren't dilute. At each depth the learned potential PET-MAD, with an electrostatic term of ours, searched their sites and surroundings, from the undoped film's r²SCAN+rVV10 structure. The dopants stay in the named layers of cations, or for an anion beside them, and anything that only balances their charge may lie about a layer further. The middle is only 2 layers under a face's, so it isn't the bulk. It is both central layers, which dopants may share, so the sign of the vacuum's step there can depend on which the search took. A dopant may also take a Zr's place, and that Zr then takes a nearby Hf's in its layer. r²SCAN+rVV10 relaxed the lowest few, with every atom free and steps from PET-MAD, and the other functionals' values are single points on the lowest that keeps the phase, or failing that the lowest. For the solution energy the undoped film takes up 1 cation of fluorite CeO2 and gives off 1 cation of monoclinic HfO2. By our own mark, a doped film keeps its phase if the bonds of the half of its cations that lie furthest from the dopants are, as vectors, within 0.16 Å of the undoped film's on average.", "known_errors": ["r²SCAN+rVV10's segregation energies, against 4 estimated from annealed surfaces (Y in ZrO2 and Al2O3, Ca in MgO and Mg in Al2O3): 143% off on average (our mark is 50%), and 3 are too large in size; 4 of 4 have the right sign. This missed our marks. Their trends across dopants, and the solution energies, are unchecked.", "The crystals' ionisation energies in HSE06, one-shot or self-consistent, against 9 from photoemission on oxides and GaN: 7% off on average (our mark is 10%), and 3 are too large in size; the changes between them are 71% off (mark 50%), and 24 of 27 go the right way. This missed our marks.", "A search with twice the effort, from another seed, found a lower form, by over 0.05 eV a cell, in 3 of 35 of the dopants' depths that keep their phase. The largest gain was 1.05 eV a cell, or 70% of their mean solution energy.", "In PBEsol, Quantum ESPRESSO's energies for each area differ from VASP's by 1.1% on average, in 82 of our bare films.", "On average over the 306 of our bare Hf0.5Zr0.5O2 films that had both, one-shot HSE06 differs from self-consistent HSE06 by 0.2% in the energy for each area, +0.05 eV (+0.6%) in the ionisation energy and +0.13 eV (+2.4%) in the gap.", "A dopant's own empty level may be further off. One-shot gaps are wider than self-consistent ones by 10% in TiO2, 32% in CeO2, and within 5% of them in our other compounds that had both.", "A doped film often has several nearly tied forms, and which is lowest can change the vacuum's step by 1 eV, or as much as its whole size."], "thickness_at_the_crystal's_density_nm": 1.77, "segregation_energy_eV_per_Ce": {"about": "The film's energy with the dopants there, over that with them in its middle.", "in the top layer": {"r²SCAN+rVV10": -1.116, "r²SCAN": -1.106, "PBEsol": -1.022, "LDA": -1.067, "one-shot HSE06": -1.011, "methods_agree_on_the_sign": "yes"}, "in the second layer": {"r²SCAN+rVV10": 0.057, "r²SCAN": 0.039, "PBEsol": 0.02, "LDA": 0.047, "one-shot HSE06": 0.008, "methods_agree_on_the_sign": "too close to tell"}}, "about_the_edges": "Against the vacuum beside each face. The film's own edges are its last filled and first empty levels, wherever in the film they lie.", "the_undoped_film's_own_edges_eV": {"r²SCAN+rVV10": {"top": {"ionisation_energy": 7.13, "electron_affinity": 2.75}, "bottom": {"ionisation_energy": 7.14, "electron_affinity": 2.77}, "gap": 4.37}, "one-shot HSE06": {"top": {"ionisation_energy": 7.87, "electron_affinity": 2.24}, "bottom": {"ionisation_energy": 7.89, "electron_affinity": 2.26}, "gap": 5.63}}, "about_the_sites": "Coordinations are Hoppe's effective ones, with their weighted bond lengths, and charges are Bader's.", "with_the_dopants": {"in the top layer": {"search": "PET-MAD relaxed 183 starts, of which 1 left the phase, and r²SCAN+rVV10 relaxed 3. Of PET-MAD's starts, 9 came from the forms that like dopants or hosts take. The others ended +0.00 and +0.25 eV from this one.", "r²SCAN+rVV10_change_in_the_bonds_far_from_them_A": 0.0, "that_change_in_each_layer_from_the_top_A": [0.19, 0.04, 0.01, 0.0, 0.0, 0.01], "solution_energy_eV_per_Ce": {"r²SCAN+rVV10": -0.826, "r²SCAN": -0.829, "PBEsol": -0.794, "LDA": -0.847, "one-shot HSE06": -0.796, "methods_agree_on_the_sign": "yes"}, "change_from_the_undoped_film_in_the_top's_vacuum_over_the_bottom's_eV": {"r²SCAN+rVV10": -0.37, "r²SCAN": -0.37, "PBEsol": -0.35, "LDA": -0.36}, "the_film's_own_edges_eV": {"r²SCAN+rVV10": {"top": {"ionisation_energy": 6.76, "electron_affinity": 4.83}, "bottom": {"ionisation_energy": 7.15, "electron_affinity": 5.22}, "gap": 1.93}, "one-shot HSE06": {"top": {"ionisation_energy": 7.5, "electron_affinity": 2.93}, "bottom": {"ionisation_energy": 7.89, "electron_affinity": 3.32}, "gap": 4.57}}, "r²SCAN+rVV10_sites": [{"what": "Ce", "depth_under_the_top_layer_A": -0.18, "coordination": 6.6, "bond_A": 2.314, "bader_charge_e": 2.39}]}, "in the second layer": {"search": "PET-MAD relaxed 183 starts, of which 0 left the phase, and r²SCAN+rVV10 relaxed 3. Of PET-MAD's starts, 9 came from the forms that like dopants or hosts take. The others ended +0.00 and +0.04 eV from this one.", "r²SCAN+rVV10_change_in_the_bonds_far_from_them_A": 0.02, "that_change_in_each_layer_from_the_top_A": [0.25, 0.16, 0.06, 0.02, 0.01, 0.01], "solution_energy_eV_per_Ce": {"r²SCAN+rVV10": 0.347, "r²SCAN": 0.316, "PBEsol": 0.248, "LDA": 0.267, "one-shot HSE06": 0.223, "methods_agree_on_the_sign": "yes"}, "change_from_the_undoped_film_in_the_top's_vacuum_over_the_bottom's_eV": {"r²SCAN+rVV10": -0.03, "r²SCAN": -0.03, "PBEsol": -0.04, "LDA": -0.04}, "the_film's_own_edges_eV": {"r²SCAN+rVV10": {"top": {"ionisation_energy": 7.09, "electron_affinity": 5.11}, "bottom": {"ionisation_energy": 7.15, "electron_affinity": 5.17}, "gap": 1.98}, "one-shot HSE06": {"top": {"ionisation_energy": 7.83, "electron_affinity": 3.3}, "bottom": {"ionisation_energy": 7.89, "electron_affinity": 3.35}, "gap": 4.54}}, "r²SCAN+rVV10_sites": [{"what": "Ce", "depth_under_the_top_layer_A": 2.95, "coordination": 7.8, "bond_A": 2.305, "bader_charge_e": 2.4}]}, "in the middle": {"search": "PET-MAD relaxed 206 starts, of which 26 left the phase, and r²SCAN+rVV10 relaxed 3. Of PET-MAD's starts, 8 came from the forms that like dopants or hosts take. The others ended +0.01 and +0.07 eV from this one.", "r²SCAN+rVV10_change_in_the_bonds_far_from_them_A": 0.06, "that_change_in_each_layer_from_the_top_A": [0.02, 0.03, 0.06, 0.13, 0.11, 0.12], "solution_energy_eV_per_Ce": {"r²SCAN+rVV10": 0.289, "r²SCAN": 0.277, "PBEsol": 0.228, "LDA": 0.22, "one-shot HSE06": 0.215, "methods_agree_on_the_sign": "yes"}, "change_from_the_undoped_film_in_the_top's_vacuum_over_the_bottom's_eV": {"r²SCAN+rVV10": 0.0, "r²SCAN": 0.0, "PBEsol": 0.0, "LDA": 0.0}, "the_film's_own_edges_eV": {"r²SCAN+rVV10": {"top": {"ionisation_energy": 7.14, "electron_affinity": 5.13}, "bottom": {"ionisation_energy": 7.16, "electron_affinity": 5.15}, "gap": 2.01}, "one-shot HSE06": {"top": {"ionisation_energy": 7.88, "electron_affinity": 3.37}, "bottom": {"ionisation_energy": 7.9, "electron_affinity": 3.39}, "gap": 4.51}}, "r²SCAN+rVV10_sites": [{"what": "Ce", "depth_under_the_top_layer_A": 8.83, "coordination": 7.8, "bond_A": 2.307, "bader_charge_e": 2.4}]}}, "r²SCAN+rVV10_structure_with_the_dopants_in_the_top_layer": {"cell_A": [[7.159, 0.0, 0.0], [3.58, 6.297, 0.0], [0.0, 0.0, 30.4]], "fractional_positions": {"O": "0.0852 0.2900 0.7696; 0.6239 0.2900 0.7696; 0.1408 0.7175 0.7675; 0.6341 0.7309 0.7651; 0.7872 0.9482 0.7211; 0.2637 0.9483 0.7210; 0.2951 0.4087 0.7122; 0.7942 0.4109 0.7094; 0.4365 0.6233 0.6722; 0.9392 0.6234 0.6722; 0.9630 0.0728 0.6647; 0.4663 0.0664 0.6643; 0.1042 0.2920 0.6241; 0.6028 0.2921 0.6241; 0.1356 0.7279 0.6155; 0.6349 0.7292 0.6150; 0.7739 0.9530 0.5763; 0.2721 0.9530 0.5763; 0.8037 0.3914 0.5670; 0.3032 0.3925 0.5669; 0.4400 0.6190 0.5280; 0.9397 0.6190 0.5280; 0.4736 0.0518 0.5184; 0.9739 0.0512 0.5183; 0.1107 0.2783 0.4794; 0.6099 0.2783 0.4794; 0.6415 0.7155 0.4706; 0.1417 0.7152 0.4705; 0.7780 0.9425 0.4315; 0.2779 0.9425 0.4315; 0.8110 0.3770 0.4217; 0.3108 0.3772 0.4216; 0.9487 0.6012 0.3824; 0.4490 0.6011 0.3824; 0.4774 0.0435 0.3743; 0.9773 0.0437 0.3742; 0.1154 0.2675 0.3337; 0.6152 0.2675 0.3337; 0.1459 0.7073 0.3255; 0.6459 0.7072 0.3255; 0.2856 0.9279 0.2875; 0.7857 0.9280 0.2875; 0.8137 0.3706 0.2795; 0.3136 0.3707 0.2794; 0.4520 0.5945 0.2367; 0.9520 0.5945 0.2367; 0.4801 0.0397 0.2304; 0.9801 0.0397 0.2304", "Ce": "0.4504 0.0983 0.7476", "Zr": "0.9559 0.5973 0.7410; 0.4458 0.5973 0.7410; 0.2876 0.9253 0.6450; 0.7861 0.9253 0.6450; 0.6231 0.2516 0.5477; 0.1242 0.2516 0.5477; 0.9607 0.5773 0.4511; 0.4604 0.5773 0.4511; 0.2978 0.9027 0.3551; 0.7979 0.9027 0.3551; 0.6355 0.2261 0.2603; 0.1355 0.2261 0.2603", "Hf": "0.9372 0.1246 0.7373; 0.2853 0.4283 0.6440; 0.7842 0.4306 0.6421; 0.1221 0.7545 0.5475; 0.6218 0.7550 0.5468; 0.9589 0.0805 0.4505; 0.4586 0.0811 0.4503; 0.7950 0.4080 0.3532; 0.2949 0.4082 0.3531; 0.6291 0.7404 0.2576; 0.1291 0.7405 0.2576"}}, "run_times": ["a crystal's r²SCAN+rVV10 relaxation in VASP, with steps from PET-MAD, 3 runs (12 atoms): 246 to 473 s each on 16 vCPUs (AMD EPYC).", "a search of the faces with the learned potential PET-MAD, 2 runs (72 atoms): 333 to 535 s each on 16 vCPUs (AMD EPYC).", "a film's r²SCAN+rVV10 relaxation in VASP, with steps from PET-MAD, 15 runs (72 atoms): 853 to 2,137 s each on 16 vCPUs (AMD EPYC, Intel Xeon).", "a search of the dopants' sites with the learned potential PET-MAD, 6 runs (72 atoms): 171 to 414 s each on 32 vCPUs (AMD EPYC, Intel Xeon).", "a search of the dopants' sites with the learned potential PET-MAD, 5 runs (72 atoms): 30 to 175 s each on 8 vCPUs (AMD EPYC, Intel Xeon).", "a film's single points in VASP, in r²SCAN+rVV10, r²SCAN, PBEsol and the LDA, with Bader's charges by critic2, 4 runs (72 atoms): 1,402 to 4,398 s each on 16 vCPUs (AMD EPYC, Intel Xeon).", "a film's one-shot HSE06 single point in VASP, after one in r²SCAN+rVV10, 4 runs (72 atoms): 1,153 to 4,010 s each on 32 vCPUs (AMD EPYC).", "a crystal's single points in VASP, in r²SCAN+rVV10, r²SCAN, PBEsol and the LDA, with Bader's charges by critic2 (12 atoms): 261 s on 8 vCPUs (AMD EPYC).", "a crystal's one-shot HSE06 single point in VASP, after one in r²SCAN+rVV10, 3 runs (12 atoms): 135 to 313 s each on 8 vCPUs (AMD EPYC).", "a crystal's single points in VASP, in r²SCAN+rVV10, r²SCAN, PBEsol and the LDA, with Bader's charges by critic2, 2 runs (12 atoms): 176 to 230 s each on 16 vCPUs (AMD EPYC)."]}